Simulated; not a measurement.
{"formula": "Mg4Pd3In8", "space_group": "P-4m2", "property": "relaxed structure and formation energy", "method": {"name": "r²SCAN", "program": "dft", "known_error": "On alloys and other crystals with few anions or none in our tests, it missed measured formation enthalpies by 0.05 eV per atom and volumes by 1.5% on average. Its competing phases and elements may have used any of our builds. Put on one zero, their energies agreed within 0.13 meV per atom in nine of ten, but about one magnetic run in fifty ended in another state."}, "notes": ["A learned potential took the relaxation's first steps, and DFT finished it. No distortion of lower symmetry was looked for, except any that an order of spins or orbitals brings, so the crystal may be unstable against one.", "The hull is built from a list of measured and predicted phases of these elements, in the same method. Most of those were relaxed by a learned potential and then loosely by DFT, which in a few left the potential's cell as it was.", "In our tests the cohesive energies of 22 transition metals missed by 0.4 eV per atom on average, and a compound carries its elements' errors in proportion.", "The states at the Fermi level are averaged over about 0.1 eV.", "A label such as Mg1 counts that element's sites, in the structure's order.", "The formation energy is relative to hcp Mg, fcc Pd (ferromagnetic in r²SCAN, unlike the real metal; the moments lower that metal by about 10 meV per Pd atom) and tetragonal In.", "Our list of phases has no other structure of this formula, so none was compared."], "values": {"formation_energy_eV_per_atom": -0.306, "energy_above_hull_meV_per_atom": 64, "cohesive_energy_eV_per_atom": 2.86, "band_gap_eV": 0.0, "states_at_fermi_level_per_eV_per_atom": 0.36, "unenhanced_sommerfeld_coefficient_mJ_per_K2_per_mol_of_atoms": 0.84, "density_g_per_cm3": 6.84, "volume_Å3_per_atom": 21.59, "magnetic_order": "none", "dimensions_of_bonding": 3, "is_polar": false, "nearest_neighbours_Å": {"Pd–In": 2.72, "Mg–Pd": 2.74, "In–In": 3.19}, "neighbours": {"Mg1": "4 Pd at 2.78 Å and 9 In at 3.18 to 3.35 Å", "Mg2": "2 Pd at 2.74 Å (111° apart) and 9 In at 3.08 to 3.31 Å", "Pd1 and Pd2": "4 In at 2.78 Å, 4 Mg at 2.78 Å and 4 Pd at 3.18 Å [distorted cuboctahedron]", "Pd3": "4 In at 2.72 Å and 4 Mg at 2.74 Å", "In1 and In2": "8 In at 3.19 to 3.35 Å and 4 Mg at 3.23 to 3.35 Å [cuboctahedron]", "In3": "2 Pd at 2.72 Å (112° apart), 5 Mg (1 at 3.08 and 4 at 3.18 Å) and 4 In (2 at 3.25 and 2 at 3.34 Å)", "In4": "4 Pd at 2.78 Å, 5 Mg (4 at 3.18 and 1 at 3.27 Å) and 4 In (2 at 3.27 and 2 at 3.35 Å)"}, "lowest_mixture_of_other_formulas": [{"formula": "Mg5Pd2In4", "space_group": "Pbam", "share_of_atoms": 0.462, "formation_energy_eV_per_atom": -0.38, "structure_is_from": "Alexandria"}, {"formula": "MgPdIn4", "space_group": "I4/mcm", "share_of_atoms": 0.341, "formation_energy_eV_per_atom": -0.306, "structure_is_from": "Alexandria"}, {"formula": "Pd3In7", "space_group": "Im-3m", "share_of_atoms": 0.198, "formation_energy_eV_per_atom": -0.458, "structure_is_from": "the Materials Project"}], "energy_above_that_mixture_meV_per_atom": 64}, "structure": {"cell": {"a": 4.502, "c": 15.979}, "sites": [["Mg", "2g", 0, 0.5, 0.1026], ["Mg", "2g", 0, 0.5, 0.5975], ["Pd", "1a", 0, 0, 0], ["Pd", "1b", 0.5, 0.5, 0], ["Pd", "1c", 0.5, 0.5, 0.5], ["In", "2e", 0, 0, 0.2576], ["In", "2f", 0.5, 0.5, 0.2504], ["In", "2g", 0, 0.5, 0.4045], ["In", "2g", 0, 0.5, 0.898]], "relaxed_in": "r²SCAN", "before_relaxation": {"source": "a calculated one from the Alexandria database", "space_group": "P-4m2", "cell": {"a": 4.478, "c": 16.693}, "sites": [["Mg", "2g", 0, 0.5, 0.1002], ["Mg", "2g", 0, 0.5, 0.5955], ["Pd", "1a", 0, 0, 0], ["Pd", "1b", 0.5, 0.5, 0], ["Pd", "1c", 0.5, 0.5, 0.5], ["In", "2e", 0, 0, 0.2563], ["In", "2f", 0.5, 0.5, 0.25], ["In", "2g", 0, 0.5, 0.4055], ["In", "2g", 0, 0.5, 0.898]]}}, "notes_on_the_results": {"notes": ["No lower state came from starting with parallel or opposed spins."]}, "run_times": {"relaxation_and_ground_state": ["The learned potential PET-MAD, first guess at the structure, which DFT may not use (15 atoms): 11 s on 4 vCPUs (Intel Xeon).", "r²SCAN single point, 8 runs (15 atoms): from 20 s (128 k-points, light settings) to 45 s (256 k-points) on 4 vCPUs (AMD EPYC), summing to 4.2 min.", "r²SCAN single point, 2 runs (30 atoms, 64 k-points, spin-polarised, light settings): 23 to 53 s each on 16 vCPUs.", "r²SCAN relaxation, 2 runs (15 atoms, 5 steps): 14 s (144 k-points) and 22 s (256 k-points) on 16 vCPUs (AMD EPYC).", "r²SCAN single point with band energies (15 atoms, 144 k-points, bands at 102 k-points): 20 s on 16 vCPUs (AMD EPYC).", "Together these used 53 vCPU-minutes."]}}